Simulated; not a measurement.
{"formula": "NaCeP2Se6", "space_group": "P2_1/c", "property": "the band gap in LAK, TASK, mTASK or HLE17, semilocal stand-ins for a hybrid", "method": {"name": "a meta-GGA made for gaps, starting from the crystal as relaxed in r²SCAN+rVV10", "program": "VASP 6.6.1", "settings": {"functional": "LAK"}, "run_in": "LAK", "in_general": "Each meta-GGA is self-consistent on the ground state's structure and magnetic order, without spin–orbit coupling. Against measured gaps, our mean signed errors for s–p semiconductors and for insulators over 4.5 eV were: TASK +0.1 and −0.5 eV, mTASK +0.4 and +0.5, LAK −0.2 and −2.4, HLE17 −0.3 and −1.7, and r²SCAN −0.6 and −2.5. All were low for oxides with empty d shells, and TASK averaged −0.7 in oxides and fluorides. VASP gives the levels, and our own scripts find the band edges. Any check in GPAW calls Libxc through a wrapper of our own for LAK and HLE17, and makes some of its PAW files afresh.", "caveats": ["In an insulator, potentials of this kind put the f levels of Ce too near the Fermi level. So a real gap that involves them usually comes out too small, and is often missing where the shell holds electrons."]}, "notes": ["In an insulator, potentials of this kind put the f levels of Ce too near the Fermi level. So a real gap that involves them usually comes out too small, and is often missing where the shell holds electrons."], "caution": "Some of these results are doubtful; see the notes after them.", "values": {"band_gap_in_LAK_in_eV": 0.83, "excess_of_the_least_direct_gap_over_the_band_gap_in_LAK_in_eV": 0}, "structure": {"cell": {"a": 12.112, "b": 7.681, "c": 11.686, "beta": 111.77}, "sites": [["Na", "4e", 0.1426, 0.1097, 0.3767], ["Ce", "4e", 0.3422, 0.6075, 0.5877], ["P", "4e", 0.1918, 0.6125, 0.2465], ["P", "4e", 0.3187, 0.0996, 0.7479], ["Se", "4e", 0.0833, 0.5015, 0.3392], ["Se", "4e", 0.1123, 0.7, 0.0557], ["Se", "4e", 0.2042, 0.2065, 0.1257], ["Se", "4e", 0.3079, 0.6785, 0.8525], ["Se", "4e", 0.4054, 0.1957, 0.9374], ["Se", "4e", 0.4488, 0.5261, 0.183]], "relaxed_in": "r²SCAN+rVV10", "starting_structure": "a measured one from the Crystallography Open Database"}, "notes_on_the_results": {"notes": ["Band gap in LAK, by VASP, on the structure and in the magnetic order that r²SCAN+rVV10 gave: 0.83 eV, direct, at Γ. Both edges belong to the majority spin. Its open shell may be in other orbitals than the ground state's, as it began from a run in r²SCAN that had a gap of 0.38 eV on its own mesh.", "Band gap in r²SCAN+rVV10 itself, by our DFT code in the ground state: 0.98 eV, direct, at the zone-boundary point k = (0.5, 0, 0). Here k is in the reciprocal axes of the conventional cell.", "Moments within atomic spheres in LAK: Ce 1.00 μB (r²SCAN+rVV10 has 1.00)."], "on_the_method": {"caveats": ["Band gap in LAK, by VASP, on the structure and in the magnetic order that r²SCAN+rVV10 gave: 0.83 eV, direct, at Γ. Both edges belong to the majority spin. Its open shell may be in other orbitals than the ground state's, as it began from a run in r²SCAN that had a gap of 0.38 eV on its own mesh."]}}, "run_times": {"this_calculation": ["VASP, LAK ground state and band-edge search, including its r²SCAN start (40 atoms, 24 k-points, spin-polarised): 2.1 h on 60 vCPUs (Intel Xeon)."]}}